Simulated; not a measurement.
{"formula": "Hf2Rh5GaB2", "space_group": "P4/mbm", "property": "relaxed structure and formation energy", "method": {"name": "r²SCAN", "program": "dft", "known_error": "On alloys and other crystals with few anions or none in our tests, it missed measured formation enthalpies by 0.05 eV per atom and volumes by 1.5% on average. Its competing phases and elements may have used any of our builds. Put on one zero, their energies agreed within 0.13 meV per atom in nine of ten, but about one magnetic run in fifty ended in another state."}, "notes": ["A learned potential took the relaxation's first steps, and DFT finished it. No distortion of lower symmetry was looked for, except any that an order of spins or orbitals brings, so the crystal may be unstable against one.", "The values with spin–orbit coupling rest on a further run, with no atom moved. All the others leave it out.", "The hull is built from a list of measured and predicted phases of these elements, in the same method. Most of those were relaxed by a learned potential and then loosely by DFT, which in a few left the potential's cell as it was.", "In our tests the cohesive energies of 22 transition metals missed by 0.4 eV per atom on average, and a compound carries its elements' errors in proportion.", "The states at the Fermi level are averaged over about 0.1 eV.", "A label such as Rh1 counts that element's sites, in the structure's order.", "Our list of phases has no other structure of this formula, so none was compared."], "structure": {"cell": {"a": 9.102, "c": 3.215}, "sites": [["Hf", "4g", 0.1757, 0.6757, 0], ["Rh", "2c", 0, 0.5, 0.5], ["Rh", "8j", 0.0709, 0.2166, 0.5], ["Ga", "2a", 0, 0, 0], ["B", "4g", 0.3767, 0.8767, 0]], "relaxed_in": "r²SCAN", "before_relaxation": {"source": "a calculated one from the Alexandria database", "space_group": "P4/mbm", "cell": {"a": 9.197, "c": 3.211}, "sites": [["Hf", "4g", 0.1753, 0.6753, 0], ["Rh", "2c", 0, 0.5, 0.5], ["Rh", "8j", 0.0707, 0.2164, 0.5], ["Ga", "2a", 0, 0, 0], ["B", "4g", 0.3763, 0.8763, 0]]}}, "values": {"formation_energy_eV_per_atom": -0.888, "energy_above_hull_meV_per_atom": 19, "cohesive_energy_eV_per_atom": 6.4, "band_gap_eV": 0.0, "states_at_fermi_level_per_eV_per_atom": 0.38, "unenhanced_sommerfeld_coefficient_mJ_per_K2_per_mol_of_atoms": 0.9, "density_g_per_cm3": 12.01, "volume_Å3_per_atom": 13.32, "magnetic_order": "none", "formation_energy_with_spin_orbit_eV_per_atom": -0.887, "band_gap_with_spin_orbit_eV": 0.0, "states_at_fermi_level_with_spin_orbit_per_eV_per_atom": 0.39, "dimensions_of_bonding": 3, "is_polar": false, "nearest_neighbours_Å": {"Rh–B": 2.22, "Hf–B": 2.59, "Rh–Ga": 2.62}, "neighbours": {"Hf": "3 B (1 at 2.59 and 2 at 2.76 Å), 10 Rh (2 at 2.77, 4 at 2.84 and 4 at 2.93 Å) and 2 Hf at 3.21 Å", "Rh1": "4 B at 2.26 Å, 4 Rh at 2.66 Å and 4 Hf at 2.77 Å", "Rh2": "2 B at 2.22 Å (93° apart), 2 Ga at 2.62 Å, 4 Rh (1 at 2.66, 1 at 2.74 and 2 at 2.93 Å) and 4 Hf (2 at 2.84 and 2 at 2.93 Å)", "Ga": "8 Rh at 2.62 Å [cube]", "B": "6 Rh (4 at 2.22 and 2 at 2.26 Å) and 3 Hf (1 at 2.59 and 2 at 2.76 Å)"}, "shortest_distances_of_other_pairs_Å": {"Ga–Ga": 3.21, "Hf–Ga": 3.36}, "lowest_mixture_of_other_formulas": [{"formula": "Hf2Rh6B", "space_group": "Fm-3m", "share_of_atoms": 0.6, "formation_energy_eV_per_atom": -0.913, "structure_is_by_analogy": true}, {"formula": "HfB2", "space_group": "P6/mmm", "share_of_atoms": 0.2, "formation_energy_eV_per_atom": -1.07, "structure_is_from": "the Materials Project"}, {"formula": "RhGa", "space_group": "Pm-3m", "share_of_atoms": 0.2, "formation_energy_eV_per_atom": -0.727, "structure_is_from": "the Materials Project"}], "energy_above_that_mixture_meV_per_atom": 19}, "notes_on_the_results": {"notes": ["The formation energy is relative to hcp Hf, fcc Rh, α-Ga and α-rhombohedral B.", "No lower state came from starting with parallel spins."]}, "run_times": {"relaxation_and_ground_state": ["The learned potential PET-MAD, first guess at the structure, which DFT may not use (20 atoms): 11 s on 4 vCPUs (AMD EPYC).", "r²SCAN single point, 4 runs (20 atoms): from 31 s (112 k-points, light settings) to 52 s (112 k-points, spin-polarised, light settings) on 4 vCPUs (Intel Xeon), summing to 2.5 min.", "r²SCAN single point (20 atoms, 324 k-points): 17 s on 16 vCPUs (Intel Xeon).", "r²SCAN relaxation (20 atoms, 144 k-points, 6 steps): 21 s on 16 vCPUs (Intel Xeon).", "r²SCAN single point with band energies (20 atoms, 162 k-points, bands at 108 k-points): 16 s on 16 vCPUs (Intel Xeon).", "r²SCAN single point with density of states (20 atoms, 108 k-points, 864-point k-mesh for the density of states): 16 s on 16 vCPUs (Intel Xeon).", "r²SCAN+SOC single point with density of states (20 atoms, 108 k-points, 864-point k-mesh for the density of states): 3.6 min on 16 vCPUs (Intel Xeon).", "Together these used 87 vCPU-minutes."]}}